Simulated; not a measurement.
{"material": "bilayer Cu₂As₄S₃Cl₂", "family": "bilayers of layered halides, oxides and other crystals", "design": {"layer": "Cu2As4S3Cl2"}, "joint": "bilayer Cu₂As₄S₃Cl₂", "method": "Two layers in vacuum, at 0 K, with their atoms and lattice relaxed in r²SCAN+rVV10 (PAW, 500 eV, and 700 eV for the lattice). They are also pressed up to 1.2 Å closer and relaxed again, and the lower minimum is kept. Stiffnesses are those between the layers' centres of mass, with each plane of atoms free to move as a whole, and that for shear is the mean of two directions. The parted layers keep the joint's lattice. Where a crystal has two unlike gaps that alternate, only one is calculated. Band gaps are found on a k-mesh, where any spin–orbit shift is r²SCAN's, and any shift to HSE06 is interpolated from a mesh that may be coarser. Energies and forces have no spin–orbit coupling or dipole correction. No other stacking, magnetic order or charge-density wave is sought.", "check_against_measurements": {"summary": "The gap was compared with those of 43 bulk crystals (Crystallography Open Database), 36 of them with halogens outermost. On the 40 that gave a value it was 0.02 Å too wide on average, and 0.11 Å off in a change between two of them, against 1.0 Å for predicting none. Only three had gaps under 2 Å, which came out about 0.16 Å too narrow, and without them the error is 0.09 Å against 0.46. All but one had at most 8 atoms in a layer's cell, as only half of the list does. The comparison leaves out hydroxides, which are unchecked, and five layers with pnictogens outermost that had been compared earlier, one of which was 1.1 Å wider than its bulk crystal. The stiffnesses were compared with 13 crystals' each, nearly all from a bulk crystal's elastic constants or vibrations, which needn't be a bilayer's. A change in the shear stiffness was off by a factor of 2.3, against 2.7 for predicting none, and one in the normal stiffness by a factor of 2.6, which is no better than predicting none. Without that same pnictogen the factors are 1.5 and 1.9. The work of separation is unchecked.", "properties": {"gap between the layers": {"bar": "met", "least_change_taken_as_resolved": "0.35 Å"}}, "failed": {"normal stiffness": "an error in a change of 0.96 in the logarithm, against a bar of 0.25 and 0.88 for predicting no change"}}, "start": "The layers began as they lie in a library's structure of the crystal, in space group 11, which a learned potential had relaxed. Their gap began at 1.35 Å. Once relaxed, they were pressed 1.2 Å closer and relaxed again, which led to the same energy, within 0.002 J/m².", "spins": "The calculation has no spin polarisation, since parallel spins didn't lower the energy of one layer, as it began, by over 5 meV a cell.", "k_mesh": [9, 8], "values": {"normal_stiffness_GPa_per_nm": 63.6, "breathing_mode_per_cm": 38.3, "breathing_mode_share_of_rigid_motion": 0.93, "shear_stiffness_GPa_per_nm": 19.2, "shear_modes_per_cm": [20.0, 22.2], "gap_between_outermost_nuclei_angstrom": 1.089, "nearest_atoms": "As–Cl", "nearest_distance_angstrom": 3.27, "work_of_separation_J_per_m2": 0.386, "rigid_pull_angstrom_and_J_per_m2": [[-0.3605, 0.0735], [-0.1805, 0.0153], [-0.0005, 0.0], [0.1795, 0.0106], [0.3595, 0.0359], [0.5395, 0.0685], [0.7195, 0.1038], [0.8995, 0.1388], [1.0795, 0.1719]], "one_layer_as_it_lies_in_the_joint": {"method": "HSE06 plus r²SCAN's spin–orbit shift", "band_gap_eV": 2.37}, "bilayer": {"method": "HSE06 plus r²SCAN's spin–orbit shift", "band_gap_eV": 2.35}}, "structure_before_relaxing": {"lattice_angstrom": [[6.2716, 0.0, 0.0], [0.0, 7.0731, 0.0], [0.0, 0.0, 25.92]], "symbols": ["Cu", "S", "S", "Cu", "Cl", "Cl", "As", "As", "As", "S", "As", "Cu", "Cu", "Cl", "Cl", "S", "S", "S", "As", "As", "As", "As"], "positions_angstrom": [[5.666, 6.87, 10.714], [0.486, 1.768, 10.442], [3.395, 0.012, 10.572], [5.666, 3.739, 10.714], [6.125, 5.305, 8.813], [0.054, 5.305, 12.286], [1.113, 1.768, 8.214], [2.483, 1.768, 11.704], [3.271, 0.509, 8.34], [3.395, 3.524, 10.572], [3.271, 3.027, 8.34], [5.934, 0.203, 15.206], [5.934, 3.334, 15.206], [5.274, 1.768, 13.634], [5.475, 1.768, 17.107], [1.933, 7.061, 15.348], [4.842, 5.305, 15.478], [1.933, 3.549, 15.348], [2.058, 6.564, 17.58], [2.845, 5.305, 14.216], [4.216, 5.305, 17.706], [2.058, 4.046, 17.58]], "layer": [0, 0, 0, 0, 0, 0, 0, 0, 0, 0, 0, 1, 1, 1, 1, 1, 1, 1, 1, 1, 1, 1]}, "structure": {"lattice_angstrom": [[6.1104, 0.0, 0.0], [0.0, 6.8616, 0.0], [0.0, 0.0, 25.92]], "symbols": ["Cu", "S", "S", "Cu", "Cl", "Cl", "As", "As", "As", "S", "As", "Cu", "Cu", "Cl", "Cl", "S", "S", "S", "As", "As", "As", "As"], "positions_angstrom": [[5.553, 6.599, 10.722], [0.442, 1.715, 10.478], [3.306, -0.019, 10.611], [5.553, 3.694, 10.722], [6.049, 5.146, 8.932], [0.06, 5.146, 12.416], [1.062, 1.715, 8.299], [2.392, 1.715, 11.726], [3.18, 0.47, 8.424], [3.306, 3.449, 10.611], [3.18, 2.961, 8.424], [5.749, 0.263, 15.199], [5.749, 3.168, 15.199], [5.132, 1.715, 13.505], [5.252, 1.715, 16.989], [1.885, 6.88, 15.31], [4.749, 5.146, 15.443], [1.885, 3.412, 15.31], [2.011, 6.392, 17.496], [2.799, 5.146, 14.195], [4.129, 5.146, 17.622], [2.011, 3.901, 17.496]], "layer": [0, 0, 0, 0, 0, 0, 0, 0, 0, 0, 0, 1, 1, 1, 1, 1, 1, 1, 1, 1, 1, 1]}, "run_times": ["r²SCAN+rVV10 single points, 2 runs (11 atoms): 23 to 45 s each on 16 vCPUs (AMD EPYC).", "r²SCAN+rVV10 relaxation of the lattice in the DFT code, 2 runs (22 atoms): 380 to 923 s each on 16 vCPUs (AMD EPYC, Intel Xeon).", "r²SCAN+rVV10 relaxation, 3 runs (11 to 22 atoms): 28 to 283 s each on 16 vCPUs (AMD EPYC, Intel Xeon).", "r²SCAN+rVV10 single points, 13 runs (22 atoms): 50 to 738 s each on 16 vCPUs (AMD EPYC, Intel Xeon).", "r²SCAN+rVV10 band edges, 4 runs (11 to 22 atoms): 13 to 65 s each on 16 vCPUs (AMD EPYC, Intel Xeon).", "r²SCAN spin–orbit band edges (11 atoms): 101 s on 16 vCPUs (AMD EPYC).", "HSE06 band edges, 2 runs (11 to 22 atoms): 114 to 308 s each on 16 vCPUs (Intel Xeon).", "r²SCAN spin–orbit band edges (22 atoms): 258 s on 60 vCPUs (AMD EPYC)."]}